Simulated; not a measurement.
{"series": "surface segregation, as the face changes (dopant: Bi; crystal: Ge; cover: Cl)", "what_changes": "the face", "about": "These values are gathered from the members' own records, and the series may have further members that aren't given here. A pair of members is compared in the methods that have both. The methods disagree on it if two put it in opposite orders, each by more than any stated margin, and it's otherwise too close to tell if one is within that margin. Signs are counted likewise. A percentage is null where the mean size is within the margin. Agreement between methods doesn't show that they're right.", "quantities": [{"quantity": "the segregation energy from a deep layer to the lowest site in the second outermost layer of the atoms that it replaces, with any cover left in place, in eV", "methods_and_checks": ["Plane-wave PAW DFT on slabs in the DFT code, with no zero-point terms. The structures were relaxed with r²SCAN+rVV10, and any other method is a single point on those. This sort of step missed our check against measurements. Against 6 measured segregation enthalpies on Si(001) and Ge(001), r²SCAN+rVV10 was off by 0.29 eV on average (53% of their mean size), and too low in 4. On the same structures the error was 0.30 eV (53%) in HSE06-D3(BJ), 0.26 eV (47%) in rev-vdW-DF2, 0.28 eV (51%) in RPBE. Of 9 differences over 0.3 eV between those cases, r²SCAN+rVV10 had the right sign in 8, and was off by 0.39 eV (72%) on average. The references are all one laboratory's, from growth that may not have reached equilibrium, and no compound was checked. RPBE has no dispersion term, so can put a state that dispersion binds, as it does a large adsorbed molecule, far too high. The methods' agreement is therefore also counted without it. "], "members": [{"member": "(001)-2×1, in a cell of four dimers", "note": "Its own record lists a doubt.", "r²SCAN+rVV10": -0.38, "HSE06-D3(BJ)": -0.31, "rev-vdW-DF2": -0.34, "RPBE": -0.29}, {"member": "(110)", "note": "On a finer k-mesh, r²SCAN+rVV10 gives -0.48 eV.", "r²SCAN+rVV10": -0.56, "HSE06-D3(BJ)": -0.5, "rev-vdW-DF2": -0.6, "RPBE": -0.64}], "agreement": {"margin": 0.03, "all methods but RPBE": {"on_each_member's_sign": {"agree": 2, "disagree": 0}, "on_each_pair's_order": {"agree": 1, "disagree": 0}}, "all methods": {"on_each_member's_sign": {"agree": 2, "disagree": 0}, "on_each_pair's_order": {"agree": 1, "disagree": 0}}, "HSE06-D3(BJ) against r²SCAN+rVV10": {"on_each_member's_sign": {"agree": 2, "disagree": 0}, "on_each_pair's_order": {"agree": 1, "disagree": 0}, "mean_difference": 0.065, "mean_absolute_difference_as_percent_of_the_mean_size": 13.8, "mean_absolute_difference_in_changes_between_members_as_percent_of_their_mean_size": 5.6}, "rev-vdW-DF2 against r²SCAN+rVV10": {"on_each_member's_sign": {"agree": 2, "disagree": 0}, "on_each_pair's_order": {"agree": 1, "disagree": 0}, "mean_difference": 0.0, "mean_absolute_difference_as_percent_of_the_mean_size": 8.5, "mean_absolute_difference_in_changes_between_members_as_percent_of_their_mean_size": 44.4}, "RPBE against r²SCAN+rVV10": {"on_each_member's_sign": {"agree": 2, "disagree": 0}, "on_each_pair's_order": {"agree": 1, "disagree": 0}, "mean_difference": 0.005, "mean_absolute_difference_as_percent_of_the_mean_size": 18.1, "mean_absolute_difference_in_changes_between_members_as_percent_of_their_mean_size": 94.4}}}, {"quantity": "the segregation energy from a deep layer to a bare top site, whose covering atom goes to the gas as half a molecule, in eV", "methods_and_checks": ["Plane-wave PAW DFT on slabs in the DFT code, with no zero-point terms. The structures were relaxed with r²SCAN+rVV10, and any other method is a single point on those. This sort of step missed our check against measurements. Against 6 measured segregation enthalpies on Si(001) and Ge(001), r²SCAN+rVV10 was off by 0.29 eV on average (53% of their mean size), and too low in 4. On the same structures the error was 0.30 eV (53%) in HSE06-D3(BJ), 0.26 eV (47%) in rev-vdW-DF2, 0.28 eV (51%) in RPBE. Of 9 differences over 0.3 eV between those cases, r²SCAN+rVV10 had the right sign in 8, and was off by 0.39 eV (72%) on average. The references are all one laboratory's, from growth that may not have reached equilibrium, and no compound was checked. RPBE has no dispersion term, so can put a state that dispersion binds, as it does a large adsorbed molecule, far too high. The methods' agreement is therefore also counted without it. "], "members": [{"member": "(001)-2×1, in a cell of four dimers", "note": "Its own record lists a doubt.", "r²SCAN+rVV10": -0.38, "HSE06-D3(BJ)": -0.43, "rev-vdW-DF2": -0.29, "RPBE": -0.58}, {"member": "(110)", "note": "On a finer k-mesh, r²SCAN+rVV10 gives -0.55 eV.", "r²SCAN+rVV10": -0.62, "HSE06-D3(BJ)": -0.71, "rev-vdW-DF2": -0.58, "RPBE": -0.98}], "agreement": {"margin": 0.03, "all methods but RPBE": {"on_each_member's_sign": {"agree": 2, "disagree": 0}, "on_each_pair's_order": {"agree": 1, "disagree": 0}}, "all methods": {"on_each_member's_sign": {"agree": 2, "disagree": 0}, "on_each_pair's_order": {"agree": 1, "disagree": 0}}, "HSE06-D3(BJ) against r²SCAN+rVV10": {"on_each_member's_sign": {"agree": 2, "disagree": 0}, "on_each_pair's_order": {"agree": 1, "disagree": 0}, "mean_difference": -0.07, "mean_absolute_difference_as_percent_of_the_mean_size": 14.0, "mean_absolute_difference_in_changes_between_members_as_percent_of_their_mean_size": 16.7}, "rev-vdW-DF2 against r²SCAN+rVV10": {"on_each_member's_sign": {"agree": 2, "disagree": 0}, "on_each_pair's_order": {"agree": 1, "disagree": 0}, "mean_difference": 0.065, "mean_absolute_difference_as_percent_of_the_mean_size": 13.0, "mean_absolute_difference_in_changes_between_members_as_percent_of_their_mean_size": 20.8}, "RPBE against r²SCAN+rVV10": {"on_each_member's_sign": {"agree": 2, "disagree": 0}, "on_each_pair's_order": {"agree": 1, "disagree": 0}, "mean_difference": -0.28, "mean_absolute_difference_as_percent_of_the_mean_size": 56.0, "mean_absolute_difference_in_changes_between_members_as_percent_of_their_mean_size": 66.7}}}]}